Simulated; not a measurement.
{"material": "Si₀.₈₇₅Ge₀.₀₆₂₅Sn₀.₀₆₂₅/Si₀.₃₁₂₅Ge₀.₆₈₇₅ on Si₀.₅Ge₀.₅(001)", "family": "junctions of silicon, germanium and tin", "design": {"substrate": "Si0.5Ge0.5", "face": "001", "first": "Si0.875Ge0.0625Sn0.0625", "second": "Si0.3125Ge0.6875"}, "junction": "Si₀.₈₇₅Ge₀.₀₆₂₅Sn₀.₀₆₂₅/Si₀.₃₁₂₅Ge₀.₆₈₇₅ on Si₀.₅Ge₀.₅(001)", "substrate": "Si0.5Ge0.5", "face": "001", "method": "VASP 6.6.1. Each layer is strained to the substrate's lattice and relaxed in r²SCAN+rVV10. Its band edges are HSE06's, plus the shift that spin–orbit coupling gives the valence edge in r²SCAN. A superlattice of the two, relaxed in r²SCAN, lines them up. An alloy's conduction edge is the centre of its lowest unfolded valley. In both layers, high levels have a lower weight in that centre, which falls to nothing between 1.2 and 1.6 eV above the mean energy of the lower half of the valley's weight. In both layers, the small cell gives only each valley's mean over its equivalent points, which is split as the same strain splits it in the parent crystals, by their HSE06 runs. A parent with no gap, or with no run under this sign of strain, takes a similar crystal's splitting. In group IV, X keeps the small cell's own splitting. An alloy's valence edge comes from the centre of its cell's three top levels, split again by the standard three-band formula, with its parents' calculated splitting under this strain and the cell's own strength of spin–orbit coupling.", "check_against_measurements": {"summary": "Against 19 measured junctions on (001), the barrier for holes missed by 0.10 eV on average, which passed narrowly. Most were measured by only one laboratory each, 17 have pure silicon as one side, and only three differ in tin, by up to 10%. The four barriers for electrons all join silicon to alloys with at most 35% germanium, so those in germanium-rich or tin alloys are unchecked, as are junctions of germanium with its tin alloys, the (110) face and the gaps.", "properties": {"barrier for holes": {"bar": "met", "least_change_taken_as_resolved": "0.2 eV"}, "barrier for electrons": {"bar": "missed, with only four measured junctions against the six needed, though those were 0.05 eV off on average", "least_change_taken_as_resolved": "0.2 eV"}}}, "limits": "The atoms are at rest and the interfaces abrupt. Each layer is taken as coherent and uniform, whether or not it could be grown so. This method's gaps are mostly too small, by up to about 0.3 eV in cubic III–V compounds, 0.5 in cubic II–VI ones and 0.9 in ZnO, so it can close a narrow gap that is really open. Against the centre of the top levels in cells of 256 atoms, in r²SCAN without spin–orbit coupling, an alloy's valence edge was mostly within 0.04 eV, but up to 0.12 too low in alloys of very unlike anions, whose highest, partly localised level lay up to 0.18 above it. The small cell also mixes the valleys, so the conduction edge can lie 0.3 eV or more above the cell's lowest level, and is then uncertain by about 0.1. The check against measurements was made without the lower weight of high levels or the parents' splitting of the valleys, so it doesn't test those steps.", "definition": "A barrier is the step in energy that a carrier meets in passing from the first layer into the second, as the mean of the superlattice's two interfaces. For electrons it is the second layer's conduction edge less the first's, and for holes the first layer's valence edge less the second's.", "barriers_eV": {"HSE06": {"electrons": 0.317, "holes": -0.328}, "HSE06 with spin–orbit coupling": {"electrons": 0.317, "holes": -0.371}}, "alignment_as_calculated": "of type II, with electrons in the first layer and holes in the second, whose edges lie 0.56 eV apart", "first_layer": {"material": "Si0.875Ge0.0625Sn0.0625", "cell": "one special quasirandom structure of 32 atoms", "unstrained_a_by_Vegards_law_A": 5.514, "mean_strain_in_plane_percent": 0.49, "strain_along_growth_axis_percent": -0.51, "mean_tensile_stress_in_plane_GPa": 0.9, "mean_bond_lengths_A": {"Ge–Sn": 2.57, "Si–Ge": 2.404, "Si–Si": 2.367, "Si–Sn": 2.538}, "band_gap_eV": {"HSE06": 0.957, "HSE06 with spin–orbit coupling": 0.926}, "HSE06_valleys_above_conduction_edge_eV": {"Δ": [0.08, 0.08, 0.0], "X": [0.2, 0.17, 0.04], "L": [0.87, 0.87, 0.87, 0.87], "Γ": [1.95]}, "splitting_of_top_two_valence_bands_from_its_parents_under_this_strain_eV": 0.046, "small_cells_own_highest_level_above_the_valence_edge_eV": -0.018, "structure_before_relaxing": {"cell_A": [[7.836, 0.0, 0.0], [0.0, 7.836, 0.0], [0.0, 0.0, 10.977]], "symbols": ["Si", "Si", "Si", "Si", "Si", "Si", "Si", "Si", "Si", "Si", "Si", "Si", "Si", "Si", "Si", "Si", "Si", "Si", "Si", "Si", "Si", "Si", "Si", "Ge", "Si", "Sn", "Si", "Si", "Si", "Ge", "Sn", "Si"], "positions_A": [[0.0, 0.0, 0.686], [1.959, 0.0, 2.058], [1.959, 1.959, 3.43], [0.0, 1.959, 4.803], [0.0, 0.0, 6.175], [1.959, 0.0, 7.547], [1.959, 1.959, 8.919], [0.0, 1.959, 10.291], [0.0, 3.918, 0.686], [1.959, 3.918, 2.058], [1.959, 5.877, 3.43], [0.0, 5.877, 4.803], [0.0, 3.918, 6.175], [1.959, 3.918, 7.547], [1.959, 5.877, 8.919], [0.0, 5.877, 10.291], [3.918, 0.0, 0.686], [5.877, 0.0, 2.058], [5.877, 1.959, 3.43], [3.918, 1.959, 4.803], [3.918, 0.0, 6.175], [5.877, 0.0, 7.547], [5.877, 1.959, 8.919], [3.918, 1.959, 10.291], [3.918, 3.918, 0.686], [5.877, 3.918, 2.058], [5.877, 5.877, 3.43], [3.918, 5.877, 4.803], [3.918, 3.918, 6.175], [5.877, 3.918, 7.547], [5.877, 5.877, 8.919], [3.918, 5.877, 10.291]]}, "structure_after_relaxing": {"cell_A": [[7.836, 0.0, 0.0], [0.0, 7.836, 0.0], [0.0, 0.0, 10.972]], "symbols": ["Si", "Si", "Si", "Si", "Si", "Si", "Si", "Si", "Si", "Si", "Si", "Si", "Si", "Si", "Si", "Si", "Si", "Si", "Si", "Si", "Si", "Si", "Si", "Ge", "Si", "Sn", "Si", "Si", "Si", "Ge", "Sn", "Si"], "positions_A": [[0.026, 0.016, 0.721], [1.955, 0.016, 2.092], [1.959, 1.953, 3.424], [0.04, 1.938, 4.795], [0.038, 0.017, 6.166], [1.956, 0.001, 7.539], [1.935, 1.94, 8.865], [0.027, 1.935, 10.258], [0.137, 3.896, 0.615], [1.954, 3.9, 2.086], [1.955, 5.884, 3.429], [0.021, 5.901, 4.822], [0.041, 3.905, 6.12], [1.955, 3.919, 7.534], [1.957, 5.899, 8.89], [0.14, 5.897, 10.361], [3.892, -0.007, 0.743], [5.88, -0.004, 2.073], [5.877, 1.848, 3.522], [3.878, 1.938, 4.796], [3.881, 0.021, 6.172], [5.881, 0.107, 7.443], [5.903, 1.934, 8.904], [3.894, 1.934, 10.259], [3.782, 3.921, 0.638], [5.882, 3.925, 2.058], [5.88, 5.991, 3.532], [3.897, 5.901, 4.823], [3.878, 3.901, 6.126], [5.881, 3.81, 7.441], [5.876, 5.897, 8.941], [3.775, 5.898, 10.362]]}}, "second_layer": {"material": "Si0.3125Ge0.6875", "cell": "one special quasirandom structure of 32 atoms", "unstrained_a_by_Vegards_law_A": 5.582, "mean_strain_in_plane_percent": -0.73, "strain_along_growth_axis_percent": 0.33, "mean_tensile_stress_in_plane_GPa": -1.0, "mean_bond_lengths_A": {"Ge–Ge": 2.433, "Si–Ge": 2.393, "Si–Si": 2.356}, "band_gap_eV": {"HSE06": 0.946, "HSE06 with spin–orbit coupling": 0.873}, "HSE06_valleys_above_conduction_edge_eV": {"Δ": [0.0, 0.0, 0.13], "X": [0.12, 0.13, 0.17], "L": [0.26, 0.26, 0.26, 0.26], "Γ": [1.02]}, "splitting_of_top_two_valence_bands_from_its_parents_under_this_strain_eV": 0.06, "small_cells_own_highest_level_above_the_valence_edge_eV": -0.001, "structure_before_relaxing": {"cell_A": [[7.836, 0.0, 0.0], [0.0, 7.836, 0.0], [0.0, 0.0, 11.242]], "symbols": ["Si", "Si", "Ge", "Ge", "Si", "Ge", "Si", "Si", "Si", "Ge", "Ge", "Ge", "Ge", "Ge", "Si", "Ge", "Ge", "Ge", "Ge", "Si", "Ge", "Ge", "Ge", "Ge", "Ge", "Ge", "Ge", "Ge", "Ge", "Ge", "Si", "Si"], "positions_A": [[0.0, 0.0, 0.703], [1.959, 0.0, 2.108], [1.959, 1.959, 3.513], [0.0, 1.959, 4.918], [0.0, 0.0, 6.323], [1.959, 0.0, 7.729], [1.959, 1.959, 9.134], [0.0, 1.959, 10.539], [0.0, 3.918, 0.703], [1.959, 3.918, 2.108], [1.959, 5.877, 3.513], [0.0, 5.877, 4.918], [0.0, 3.918, 6.323], [1.959, 3.918, 7.729], [1.959, 5.877, 9.134], [0.0, 5.877, 10.539], [3.918, 0.0, 0.703], [5.877, 0.0, 2.108], [5.877, 1.959, 3.513], [3.918, 1.959, 4.918], [3.918, 0.0, 6.323], [5.877, 0.0, 7.729], [5.877, 1.959, 9.134], [3.918, 1.959, 10.539], [3.918, 3.918, 0.703], [5.877, 3.918, 2.108], [5.877, 5.877, 3.513], [3.918, 5.877, 4.918], [3.918, 3.918, 6.323], [5.877, 3.918, 7.729], [5.877, 5.877, 9.134], [3.918, 5.877, 10.539]]}, "structure_after_relaxing": {"cell_A": [[7.836, 0.0, 0.0], [0.0, 7.836, 0.0], [0.0, 0.0, 11.2]], "symbols": ["Si", "Si", "Ge", "Ge", "Si", "Ge", "Si", "Si", "Si", "Ge", "Ge", "Ge", "Ge", "Ge", "Si", "Ge", "Ge", "Ge", "Ge", "Si", "Ge", "Ge", "Ge", "Ge", "Ge", "Ge", "Ge", "Ge", "Ge", "Ge", "Si", "Si"], "positions_A": [[0.029, 0.024, 0.688], [1.937, 0.002, 2.067], [1.977, 1.929, 3.488], [0.003, 1.93, 4.929], [0.004, -0.006, 6.326], [1.932, 0.003, 7.735], [1.924, 1.954, 9.127], [0.03, 1.955, 10.527], [0.006, 3.893, 0.667], [1.932, 3.917, 2.071], [1.943, 5.907, 3.463], [0.01, 5.909, 4.923], [0.008, 3.927, 6.321], [1.959, 3.915, 7.759], [1.976, 5.882, 9.121], [0.005, 5.88, 10.506], [3.888, -0.03, 0.683], [5.901, 0.005, 2.061], [5.857, 1.955, 3.511], [3.912, 1.954, 4.894], [3.913, 0.026, 6.302], [5.902, -0.024, 7.711], [5.915, 1.95, 9.133], [3.889, 1.95, 10.478], [3.915, 3.948, 0.659], [5.906, 3.912, 2.065], [5.894, 5.881, 3.487], [3.909, 5.881, 4.887], [3.908, 3.891, 6.296], [5.875, 3.942, 7.735], [5.86, 5.886, 9.127], [3.914, 5.887, 10.457]]}}, "superlattice_before_relaxing": {"cell_A": [[7.836, 0.0, 0.0], [0.0, 7.836, 0.0], [0.0, 0.0, 33.258]], "symbols": ["Si", "Si", "Si", "Si", "Si", "Si", "Si", "Si", "Si", "Si", "Si", "Si", "Si", "Si", "Si", "Si", "Si", "Si", "Si", "Si", "Si", "Si", "Si", "Ge", "Si", "Sn", "Si", "Si", "Si", "Ge", "Sn", "Si", "Si", "Si", "Si", "Si", "Si", "Si", "Si", "Si", "Si", "Si", "Si", "Si", "Si", "Sn", "Si", "Si", "Si", "Si", "Ge", "Ge", "Si", "Ge", "Si", "Si", "Si", "Ge", "Ge", "Ge", "Ge", "Ge", "Si", "Ge", "Ge", "Ge", "Ge", "Si", "Ge", "Ge", "Ge", "Ge", "Ge", "Ge", "Ge", "Ge", "Ge", "Ge", "Si", "Si", "Si", "Si", "Ge", "Ge", "Si", "Ge", "Ge", "Ge", "Ge", "Ge", "Ge", "Si", "Ge", "Ge", "Ge", "Ge"], "positions_A": [[0.026, 0.016, 0.721], [1.955, 0.016, 2.092], [1.959, 1.953, 3.424], [0.04, 1.938, 4.795], [0.038, 0.017, 6.166], [1.956, 0.001, 7.539], [1.935, 1.94, 8.865], [0.027, 1.935, 10.258], [0.137, 3.896, 0.615], [1.954, 3.9, 2.086], [1.955, 5.884, 3.429], [0.021, 5.901, 4.822], [0.041, 3.905, 6.12], [1.955, 3.919, 7.534], [1.957, 5.899, 8.89], [0.14, 5.897, 10.361], [3.892, 7.83, 0.743], [5.88, 7.832, 2.073], [5.877, 1.848, 3.522], [3.878, 1.938, 4.796], [3.881, 0.021, 6.172], [5.881, 0.107, 7.443], [5.903, 1.934, 8.904], [3.894, 1.934, 10.259], [3.782, 3.921, 0.638], [5.882, 3.925, 2.058], [5.88, 5.991, 3.532], [3.897, 5.901, 4.823], [3.878, 3.901, 6.126], [5.881, 3.81, 7.441], [5.876, 5.897, 8.941], [3.775, 5.898, 10.362], [0.026, 0.016, 11.693], [1.955, 0.016, 13.063], [1.959, 1.953, 14.396], [0.04, 1.938, 15.767], [0.137, 3.896, 11.587], [1.954, 3.9, 13.058], [1.955, 5.884, 14.401], [0.021, 5.901, 15.794], [3.892, 7.83, 11.714], [5.88, 7.832, 13.044], [5.877, 1.848, 14.494], [3.878, 1.938, 15.767], [3.782, 3.921, 11.61], [5.882, 3.925, 13.03], [5.88, 5.991, 14.504], [3.897, 5.901, 15.795], [0.029, 0.024, 17.146], [1.937, 0.002, 18.524], [1.977, 1.929, 19.946], [0.003, 1.93, 21.387], [0.004, 7.83, 22.784], [1.932, 0.003, 24.193], [1.924, 1.954, 25.585], [0.03, 1.955, 26.985], [0.006, 3.893, 17.125], [1.932, 3.917, 18.529], [1.943, 5.907, 19.921], [0.01, 5.909, 21.381], [0.008, 3.927, 22.778], [1.959, 3.915, 24.216], [1.976, 5.882, 25.579], [0.005, 5.88, 26.964], [3.888, 7.806, 17.141], [5.901, 0.005, 18.518], [5.857, 1.955, 19.969], [3.912, 1.954, 21.352], [3.913, 0.026, 22.759], [5.902, 7.813, 24.169], [5.915, 1.95, 25.591], [3.889, 1.95, 26.936], [3.915, 3.948, 17.117], [5.906, 3.912, 18.523], [5.894, 5.881, 19.945], [3.909, 5.881, 21.345], [3.908, 3.891, 22.754], [5.875, 3.942, 24.192], [5.86, 5.886, 25.584], [3.914, 5.887, 26.915], [0.029, 0.024, 28.346], [1.937, 0.002, 29.725], [1.977, 1.929, 31.147], [0.003, 1.93, 32.587], [0.006, 3.893, 28.325], [1.932, 3.917, 29.73], [1.943, 5.907, 31.122], [0.01, 5.909, 32.581], [3.888, 7.806, 28.341], [5.901, 0.005, 29.719], [5.857, 1.955, 31.17], [3.912, 1.954, 32.553], [3.915, 3.948, 28.318], [5.906, 3.912, 29.724], [5.894, 5.881, 31.145], [3.909, 5.881, 32.545]]}, "superlattice_after_relaxing": {"cell_A": [[7.836, 0.0, 0.0], [0.0, 7.836, 0.0], [0.0, 0.0, 33.258]], "symbols": ["Si", "Si", "Si", "Si", "Si", "Si", "Si", "Si", "Si", "Si", "Si", "Si", "Si", "Si", "Si", "Si", "Si", "Si", "Si", "Si", "Si", "Si", "Si", "Ge", "Si", "Sn", "Si", "Si", "Si", "Ge", "Sn", "Si", "Si", "Si", "Si", "Si", "Si", "Si", "Si", "Si", "Si", "Si", "Si", "Si", "Si", "Sn", "Si", "Si", "Si", "Si", "Ge", "Ge", "Si", "Ge", "Si", "Si", "Si", "Ge", "Ge", "Ge", "Ge", "Ge", "Si", "Ge", "Ge", "Ge", "Ge", "Si", "Ge", "Ge", "Ge", "Ge", "Ge", "Ge", "Ge", "Ge", "Ge", "Ge", "Si", "Si", "Si", "Si", "Ge", "Ge", "Si", "Ge", "Ge", "Ge", "Ge", "Ge", "Ge", "Si", "Ge", "Ge", "Ge", "Ge"], "positions_A": [[-0.003, 0.001, 0.766], [1.968, -0.005, 2.07], [1.964, 1.953, 3.393], [0.053, 1.939, 4.789], [0.043, 0.016, 6.16], [1.955, -0.001, 7.539], [1.935, 1.941, 8.86], [0.027, 1.935, 10.246], [0.123, 3.919, 0.647], [1.97, 3.924, 2.069], [1.97, 5.886, 3.433], [0.024, 5.901, 4.813], [0.048, 3.906, 6.114], [1.955, 3.92, 7.535], [1.958, 5.897, 8.889], [0.143, 5.895, 10.355], [3.921, 7.858, 0.725], [5.868, 7.843, 2.107], [5.874, 1.851, 3.551], [3.867, 1.939, 4.797], [3.878, 0.023, 6.174], [5.883, 0.107, 7.436], [5.903, 1.933, 8.896], [3.895, 1.935, 10.254], [3.795, 3.898, 0.606], [5.867, 3.914, 2.074], [5.868, 5.987, 3.541], [3.896, 5.901, 4.837], [3.873, 3.899, 6.129], [5.883, 3.809, 7.433], [5.875, 5.897, 8.938], [3.772, 5.896, 10.364], [0.032, 0.019, 11.678], [1.948, 0.025, 13.065], [1.95, 1.956, 14.42], [0.014, 1.931, 15.791], [0.136, 3.891, 11.575], [1.945, 3.889, 13.053], [1.943, 5.878, 14.378], [0.027, 5.905, 15.797], [3.887, 7.831, 11.712], [5.888, 7.831, 13.019], [5.886, 1.834, 14.472], [3.906, 1.932, 15.747], [3.781, 3.918, 11.613], [5.889, 3.925, 13.026], [5.895, 6.003, 14.486], [3.895, 5.904, 15.731], [0.051, 0.006, 17.165], [1.937, 0.009, 18.554], [1.972, 1.941, 19.954], [-0.0, 1.933, 21.392], [0.005, 7.827, 22.782], [1.93, 0.003, 24.197], [1.922, 1.954, 25.593], [0.027, 1.959, 26.993], [-0.005, 3.912, 17.095], [1.932, 3.91, 18.501], [1.947, 5.896, 19.915], [0.009, 5.905, 21.374], [0.006, 3.929, 22.782], [1.958, 3.915, 24.223], [1.975, 5.882, 25.587], [-0.0, 5.877, 26.972], [3.862, 7.834, 17.148], [5.896, 0.002, 18.509], [5.861, 1.955, 19.961], [3.915, 1.959, 21.35], [3.911, 0.028, 22.758], [5.903, 7.812, 24.17], [5.916, 1.953, 25.592], [3.892, 1.952, 26.941], [3.925, 3.92, 17.086], [5.905, 3.916, 18.513], [5.886, 5.881, 19.941], [3.907, 5.876, 21.347], [3.908, 3.89, 22.759], [5.875, 3.943, 24.194], [5.86, 5.884, 25.586], [3.918, 5.885, 26.919], [0.017, 0.025, 28.346], [1.936, -0.001, 29.694], [1.984, 1.898, 31.13], [0.029, 1.93, 32.589], [0.005, 3.893, 28.344], [1.937, 3.919, 29.751], [1.942, 5.938, 31.117], [0.023, 5.906, 32.6], [3.9, 7.804, 28.342], [5.902, 0.007, 29.746], [5.853, 1.959, 31.203], [3.888, 1.931, 32.578], [3.914, 3.95, 28.327], [5.901, 3.911, 29.743], [5.894, 5.877, 31.172], [3.895, 5.907, 32.563]]}, "run_times": ["r²SCAN+rVV10 relaxation of a strained layer in VASP, 2 runs (32 atoms): 1,031 to 1,925 s each on 16 vCPUs (AMD EPYC, Intel Xeon).", "r²SCAN and HSE06 levels of a strained layer in VASP, 2 runs (32 atoms): 656 to 2,504 s each on 16 vCPUs (AMD EPYC).", "r²SCAN levels of a strained layer, without and with spin–orbit coupling, in VASP, 2 runs (32 atoms): 351 to 665 s each on 16 vCPUs (AMD EPYC, Intel Xeon).", "r²SCAN relaxation of the superlattice in VASP (96 atoms): 663 s on 60 vCPUs (AMD EPYC)."]}